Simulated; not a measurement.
{"formula": "C14H20Br2O2", "space_group": "P2_1/c", "property": "relaxed structure and formation energy", "method": {"name": "r²SCAN+rVV10", "program": "dft", "known_error": "On molecular and organic crystals with hydrogen in our tests, none with a Hubbard U, it put 14 formation energies 0.1 eV per atom below their measured enthalpies, and made volumes 5% too small, on average. Its competing phases and elements may have used any of our builds. Put on one zero, their energies agreed within 0.13 meV per atom in nine of ten, but about one magnetic run in fifty ended in another state."}, "notes": ["A learned potential took the relaxation's first steps, and DFT finished it. No distortion of lower symmetry was looked for, except any that an order of spins or orbitals brings, so the crystal may be unstable against one.", "The hull is built from a list of measured and predicted phases of these elements, in the same method. Most of those were relaxed by a learned potential and then loosely by DFT, which in a few left the potential's cell as it was.", "The formation energy leaves out zero-point energy, which matters with so much hydrogen.", "The cohesive energy is relative to free atoms, and not to free molecules.", "An organic compound can lie far above the hull and still keep, since its bonds change only over high barriers.", "The groups are judged by their atoms' distances, and leave out bonds to metals.", "A label such as C1 counts that element's sites, in the structure's order.", "The formation energy is relative to graphite, H₂ molecules, O₂ molecules and solid Br₂.", "Our list of phases has no other structure of this formula, so none was compared.", "In a crystal of molecules, the gap in r²SCAN+rVV10 was typically 35 to 45% narrower than by G₀W₀ in our tests."], "values": {"formation_energy_eV_per_atom": -0.179, "energy_above_hull_meV_per_atom": 157, "cohesive_energy_eV_per_atom": 4.48, "band_gap_eV": 3.45, "gap_is_direct": false, "least_direct_gap_eV": 3.52, "density_g_per_cm3": 1.77, "volume_Å3_per_atom": 9.4, "magnetic_order": "none", "covalent_groups_of_non_metals_per_formula_unit": {"C14H20Br2O2": 1}, "dimensions_of_bonding": 0, "is_polar": false, "nearest_neighbours_Å": {"C–H": 1.08, "C–O": 1.35, "C–C": 1.39, "C–Br": 1.89}, "neighbours": {"C1 and C2": "2 H at 1.09 to 1.10 Å (107° apart) and 2 C at 1.51 to 1.52 Å (C–C–C 111 to 112°)", "C3": "2 H at 1.10 Å (109° apart), 1 O at 1.44 Å and 1 C at 1.51 Å (O–C–C 108°)", "C4": "3 H at 1.09 Å and 1 C at 1.52 Å", "C5": "1 O at 1.35 Å and 2 C at 1.40 Å", "C6": "1 H at 1.08 Å and 2 C at 1.39 and 1.40 Å (C–C–C 120°)", "C7": "2 C at 1.39 and 1.40 Å (122° apart) and 1 Br at 1.89 Å", "H1, H2, H3, H4, H5, H6, H7, H8, H9 and H10": "1 C at 1.08 to 1.10 Å", "O": "2 C at 1.35 and 1.44 Å (118° apart)", "Br": "1 C at 1.89 Å"}, "lowest_mixture_of_other_formulas": [{"formula": "CH4", "space_group": "I-43m", "share_of_atoms": 0.461, "formation_energy_eV_per_atom": -0.258, "structure_is_from": "the Materials Project"}, {"formula": "C", "share_of_atoms": 0.276}, {"formula": "(H3O)Br", "space_group": "R3m", "share_of_atoms": 0.263, "formation_energy_eV_per_atom": -0.827, "structure_is_from": "the Materials Project"}], "energy_above_that_mixture_meV_per_atom": 157}, "structure": {"cell": {"a": 8.304, "b": 12.442, "c": 6.967, "beta": 97.06}, "sites": [["C", "4e", 0.0266, 0.1356, 0.3028], ["C", "4e", 0.1259, 0.1106, 0.1384], ["C", "4e", 0.123, 0.5663, 0.2043], ["C", "4e", 0.2814, 0.1764, 0.1568], ["C", "4e", 0.3478, 0.5456, 0.0251], ["C", "4e", 0.4197, 0.0312, 0.6546], ["C", "4e", 0.4315, 0.5757, 0.8714], ["H", "4e", 0.0096, 0.7203, 0.2032], ["H", "4e", 0.0523, 0.1268, -0.0003], ["H", "4e", 0.1019, 0.1232, 0.4414], ["H", "4e", 0.0904, 0.0192, 0.7002], ["H", "4e", 0.1549, 0.0247, 0.1398], ["H", "4e", 0.2062, 0.582, 0.3359], ["H", "4e", 0.2545, 0.2625, 0.1534], ["H", "4e", 0.3553, 0.1603, 0.0407], ["H", "4e", 0.356, 0.1595, 0.2936], ["H", "4e", 0.3602, 0.0567, 0.7764], ["O", "4e", 0.2024, 0.5921, 0.0384], ["Br", "4e", 0.3397, 0.6813, 0.6953]], "relaxed_in": "r²SCAN+rVV10", "before_relaxation": {"source": "a measured one from the Crystallography Open Database", "space_group": "P2_1/c", "cell": {"a": 8.368, "b": 12.639, "c": 7.108, "beta": 96.46}, "sites": [["C", "4e", 0.0229, 0.1356, 0.3018], ["C", "4e", 0.1222, 0.1113, 0.1394], ["C", "4e", 0.1267, 0.5681, 0.2069], ["C", "4e", 0.2771, 0.1757, 0.1556], ["C", "4e", 0.351, 0.5462, 0.0278], ["C", "4e", 0.4213, 0.0299, 0.6534], ["C", "4e", 0.4326, 0.5747, 0.8762], ["H", "4e", 0.0077, 0.7096, 0.2034], ["H", "4e", 0.059, 0.1273, 0.0198], ["H", "4e", 0.0883, 0.1234, 0.4213], ["H", "4e", 0.0983, 0.0064, 0.7051], ["H", "4e", 0.1483, 0.0365, 0.1403], ["H", "4e", 0.1966, 0.5825, 0.3224], ["H", "4e", 0.2516, 0.2497, 0.1535], ["H", "4e", 0.3363, 0.1591, 0.0513], ["H", "4e", 0.3411, 0.1587, 0.2724], ["H", "4e", 0.3699, 0.0506, 0.7569], ["O", "4e", 0.2069, 0.5941, 0.0439], ["Br", "4e", 0.3424, 0.6792, 0.7038]]}}, "measured": ["Measured at 150 K: a = 8.368 Å, b = 12.639 Å, c = 7.108 Å and β = 96.46° (Teh et al., Acta Crystallographica E, 2012; COD 2236221). The relaxed volume is 4.4% smaller. In the measured cell, the relaxed fractional coordinates put every atom but H within 0.07 Å of its measured place, and every H within 0.19 Å. A measured place of H is often rough, above all where it was found with X-rays, which hardly see H and put it too near the atom that it is bonded to."], "notes_on_the_results": {"notes": ["The strongest bonds, judged by their lengths, form separate C₁₄H₂₀O₂Br₂ groups, and the shortest contact between those is H–H at 2.23 Å. Between atoms other than H it is O–Br at 3.18 Å.", "No moments survive from a start with parallel spins.", "The band gap is indirect, from a point near k = (0.01, 0.06, −0.43) to the zone-boundary point k = (0.5, 0, −0.5). The least direct gap lies at a point near k = (0.03, 0, −0.45). Here k is in the reciprocal axes of the conventional cell."]}, "run_times": {"relaxation_and_ground_state": ["The learned potential PET-MAD, first guess at the structure, which DFT may not use (76 atoms): 41 s on 4 vCPUs (AMD EPYC).", "r²SCAN+rVV10 single point (76 atoms, 16 k-points, spin-polarised): 17 s on 16 vCPUs (Intel Xeon).", "r²SCAN+rVV10 relaxation, 2 runs (76 atoms): 21 s (16 k-points, 12 steps) and 25 s (60 k-points, 2 steps) on 16 vCPUs.", "r²SCAN+rVV10 single point with band energies, 3 runs (76 atoms, 20 k-points): from 18 s (bands at 65 k-points) to 22 s (bands at 37 k-points) on 16 vCPUs, summing to 58 s.", "Together these used 35 vCPU-minutes."]}}